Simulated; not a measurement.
{"formula": "MgScTiS4", "space_group": "Imma", "property": "orbital make-up of the electronic states", "method": {"name": "r²SCAN, with Löwdin's projections of the states", "program": "our DFT code", "known_error": "In our tests on 61 crystals, our DFT code and VASP agreed within 0.05 eV on a centre and 1 point on a share nine times in ten, but another choice of orbitals often changes a share by 10 to 60% of itself, and typically moves a centre by 0.1 eV, or by 0.3 for an early metal's d and 0.7 for a metal's p."}, "notes": ["Our DFT code projects the states on free atoms' orbitals, made orthogonal by Löwdin's method, and our own script averages over energy, so counts and shares are approximate.", "A shell's centre is the mean energy of the middle 80% of its filled states, over all its element's atoms, and its marks are the means around their 10% and 90% points. Its count includes its share of the bonds, so a formally empty shell has one too.", "Energies are from the Fermi level, and states are counted down to −17 eV. A shell may have gaps between its marks, so its centre is a mean and needn't be a level. Weight in a distant band can pull a mark far out, and the centre too.", "Densities of states are of both spins, and are converged to about 5%, except beside narrow peaks and in dips. Those at the Fermi level are averaged over about 0.1 eV, so beside a steep edge they take in its tail.", "The rest of the states lies in shells that aren't named, such as most elements' outer s, or in no orbital, as between the atoms. Most metals' empty p shells aren't projected on, so their neighbours' counts and shares take in part of that weight.", "The d shell of Sc is wide enough to take in part of the neighbours' states, so its weight in the filled states and at the Fermi level can be too high.", "The remaining notes are on the crystal's structure and ground state.", "Without a U, r²SCAN can turn an insulating sulfide or selenide with moments into a metal, as r²SCAN did GaV₄S₈ in our tests, though most such metals had no gap in HSE06 either.", "r²SCAN can give a metal moments that are too large, or that the real one lacks, and can choose the wrong order."], "caution": "The crystal's structure or ground state is in some doubt; see the notes after the results.", "values": {"filled_shells": {"Sc 3d": {"electrons_per_atom": 1.6, "centre_eV": null, "lower_mark_eV": null, "upper_mark_eV": -2.6}, "Ti 3d": {"electrons_per_atom": 2.6, "centre_eV": -2.72, "lower_mark_eV": null, "upper_mark_eV": -0.1}, "S 3p": {"electrons_per_atom": 5.0, "centre_eV": -3.65, "lower_mark_eV": -5.2, "upper_mark_eV": -2.3}}, "states_at_the_fermi_level_per_eV_per_atom": 0.24, "mean_states_per_eV_per_atom_in_ranges_from_the_fermi_level": {"−1.5 to 0 eV": 0.095, "−0.3 to 0 eV": 0.37, "0 to 0.3 eV": 0.13, "0 to 1.5 eV": 0.4}, "shares_at_the_fermi_level_percent": {"Ti 3d": 82, "S 3p": 10, "Sc 3d": 5, "the rest": 3}, "states_at_the_fermi_level_per_eV_per_atom_of_its_element": {"Sc 3d": 0.089, "Ti 3d": 1.4, "S 3p": 0.041}}, "structure": {"cell": {"a": 7.374, "b": 7.488, "c": 10.54}, "sites": [["Mg", "4e", 0, 0.25, 0.6259], ["Sc", "4a", 0, 0, 0], ["Ti", "4c", 0.25, 0.25, 0.25], ["S", "8h", 0, 0.0209, 0.2451], ["S", "8i", 0.2382, 0.25, 0.0127]], "relaxed_in": "r²SCAN", "starting_structure": "a calculated one from the Materials Project"}, "ground_state": {"method": "r²SCAN", "program": "our DFT code", "energy_above_hull_meV_per_atom": 44, "magnetic_order": "ferromagnetic", "kind_of_order_is_decided_in_this_method": false}, "notes_on_the_results": {"notes": ["Part of Sc 3d lies far down, among the s bands, which pull its lower mark down to −10.8 eV, and can pull its centre too, which comes out at −4.14 eV, so neither is given as a value.", "Part of Ti 3d lies far down, among the s bands, which pull its lower mark down to −7.2 eV, so that isn't given as a value.", "Within 1.5 eV of the Fermi level the density of states, per eV and atom and averaged over about 0.1 eV, is highest (0.67) at +0.95 eV. Unaveraged, it is under 0.002, as in a gap or a very light band, from about −1.51 to −0.71 eV.", "The remaining notes are on the crystal's structure and ground state.", "The magnetic order is undecided, since the lowest states are too close to rank with confidence."]}, "run_times": {"this_property": ["Our DFT code, r²SCAN single point with density of states (14 atoms, 7×7×7 k-mesh, 13×13×13 k-mesh for the density of states, spin-polarised): 97 s on 16 vCPUs (AMD EPYC)."]}}